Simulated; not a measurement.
{"formula": "CaW2Si2C", "space_group": "P4/mmm", "property": "plasma frequency and Fermi velocity", "method": {"name": "r²SCAN", "program": "The DFT code and BoltzTraP2 26.3.1", "known_error": "In our tests on 28 metals, its plasma frequencies missed the measured ones by 13% in the median and were mostly too high, most of all in the magnets Fe and FeSn, at 1.7 and 2.6 times the measured."}, "notes": ["BoltzTraP2 interpolated the bands from 510 irreducible k-points. The sums over the Fermi surface are at 300 K, without spin–orbit coupling. The plasma frequency is Drude's, unscreened. All electrons are taken to have one mean free path λ, which isn't calculated. Correlations that make electrons heavier are left out."], "values": {"plasma_frequency_eV": 3.83, "rms_fermi_velocity_1e5_m_per_s": 4.57, "resistivity_times_mean_free_path_1e-16_ohm_m2": 16.6, "lowest_plasma_frequency_eV": 2.71, "highest_plasma_frequency_eV": 4.28, "resistivity_times_mean_free_path_along_best_axis_1e-16_ohm_m2": 13.5, "resistivity_times_mean_free_path_along_worst_axis_1e-16_ohm_m2": 31.2}, "structure": {"cell": {"a": 4.185, "c": 5.438}, "sites": [["Ca", "1a", 0, 0, 0], ["W", "2e", 0, 0.5, 0.5], ["Si", "2h", 0.5, 0.5, 0.2194], ["C", "1b", 0, 0, 0.5]], "relaxed_in": "r²SCAN", "starting_structure": "a calculated one from the Alexandria database"}, "ground_state": {"method": "r²SCAN", "program": "dft", "energy_above_hull_meV_per_atom": 87, "magnetic_order": "none"}, "notes_on_the_results": {"notes": ["The plasma frequency is 4.28 eV in the ab plane and 2.71 along c, with a root mean square of 3.83. On their own k-mesh, these sums have 0.43 states per eV and atom at the Fermi level.", "The resistivity times λ is 13.5 × 10⁻¹⁶ Ω m² in the ab plane and 31.2 along c, with a harmonic mean of 16.6."]}, "run_times": {"this_property": ["r²SCAN single point with band energies, 4 runs (6 atoms, 490 k-points): from 13 s (bands at 90 k-points) to 19 s (bands at 320 k-points) on 4 vCPUs (Intel Xeon), summing to 63 s.", "r²SCAN single point with band energies (6 atoms, 490 k-points, bands at 510 k-points): 6 s on 16 vCPUs (Intel Xeon).", "BoltzTraP2, band interpolation and Boltzmann transport, 3 runs (6 atoms, 4 bands): from 4 s (90 irreducible k-points) to 5 s (510 irreducible k-points) on 4 vCPUs (AMD EPYC), summing to 14 s.", "Together these used 6.7 vCPU-minutes."]}}